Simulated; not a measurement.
{"formula": "Ti2NiPdSn2", "space_group": "Pm", "property": "band gap under pressure", "method": {"name": "r²SCAN, from cells of slightly less and more volume with the shape and atoms relaxed, at 0 K", "program": "dft", "known_error": "In our tests of r²SCAN on nine mostly stiff crystals without moments, the gap's dE/d ln V was on average 1.0 eV from the measured one and its dE/dP 7 meV per GPa, though a soft crystal's error per GPa can be many times that."}, "notes": ["The slopes leave out spin–orbit coupling, which can change them.", "The remaining notes are on the crystal's structure and ground state.", "In an intermetallic compound, boride, carbide or silicide of a transition metal, the gap in r²SCAN can be too wide as well as too narrow."], "caution": "Some of these results are doubtful; see the notes after them.", "structure": {"cell": {"a": 7.41, "b": 4.264, "c": 14.17, "beta": 99.78}, "sites": [["Ti", "1a", 0, 0, 0], ["Ti", "1a", 0.2419, 0, 0.7488], ["Ti", "1a", 0.4896, 0, 0.489], ["Ti", "1a", 0.752, 0, 0.249], ["Ti", "1b", 0.2381, 0.5, 0.2474], ["Ti", "1b", 0.4841, 0.5, 0.9954], ["Ti", "1b", 0.7409, 0.5, 0.7454], ["Ti", "1b", 0.9909, 0.5, 0.4886], ["Ni", "1a", 0.0569, 0, 0.1856], ["Ni", "1a", 0.3018, 0, 0.9348], ["Ni", "1a", 0.8061, 0, 0.4287], ["Ni", "1b", 0.3024, 0.5, 0.4283], ["Pd", "1a", 0.5531, 0, 0.6818], ["Pd", "1b", 0.0536, 0.5, 0.6827], ["Pd", "1b", 0.5564, 0.5, 0.1845], ["Pd", "1b", 0.8056, 0.5, 0.9351], ["Sn", "1a", 0.1193, 0, 0.37], ["Sn", "1a", 0.3597, 0, 0.1199], ["Sn", "1a", 0.6077, 0, 0.8733], ["Sn", "1a", 0.8641, 0, 0.6113], ["Sn", "1b", 0.1247, 0.5, 0.874], ["Sn", "1b", 0.3623, 0.5, 0.6112], ["Sn", "1b", 0.6187, 0.5, 0.3744], ["Sn", "1b", 0.8779, 0.5, 0.1253]], "relaxed_in": "r²SCAN", "starting_structure": "a calculated one from the Open Quantum Materials Database"}, "values": {"gap_slope_with_pressure_meV_per_GPa": 1.4, "gap_slope_with_log_volume_eV": -0.19, "least_direct_gap_slope_with_log_volume_eV": -0.35, "hydrostatic_bulk_modulus_GPa": 134}, "ground_state": {"method": "r²SCAN", "program": "dft", "energy_above_hull_meV_per_atom": 12, "band_gap_eV": 0.34, "band_gap_with_spin_orbit_eV": 0.32, "magnetic_order": "none"}, "notes_on_the_results": {"notes": ["With 1% less and more volume (steps of 0.01 in ln V), and the shape and atoms relaxed, the pressure changes by +1.37 and −1.31 GPa, which is a bulk modulus of 134 GPa. Each 1% of volume changes a by 0.33%, b by 0.33% and c by 0.33%, and the angles too.", "The r²SCAN gap changes by +2 meV when squeezed and by −2 meV when stretched, so dE/d ln V is −0.19 eV and dE/dP is 1.4 meV per GPa.", "The least direct gap changes by +3 meV when squeezed and by −4 meV when stretched, so its dE/d ln V is −0.35 eV and its dE/dP is 2.6 meV per GPa.", "A slope of under 1 eV in the volume is within the method's error, so even its sign is unsure."]}, "run_times": {"this_property": ["r²SCAN relaxation in a fixed cell, 7 runs (24 atoms, 100 k-points): from 48 s (1 step) to 2.1 min (3 steps) on 16 vCPUs (Intel Xeon), summing to 10 min.", "r²SCAN single point with band energies, 3 runs (24 atoms, 60 k-points, bands at 35 k-points): 34 to 52 s each on 16 vCPUs (Intel Xeon), summing to 2.1 min.", "Together these used 3.2 vCPU-hours."]}}